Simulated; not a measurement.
{"formula": "CoIr2Ga3", "space_group": "P4/mmm", "property": "optical response and colour of a metal", "method": {"name": "r²SCAN", "program": "dft", "known_error": "In our tests on 21 metals, its reflectance near 633 nm missed the measured one by 4 percentage points in the median, but by 19 to 28 in copper, TiN and AuAl₂, and in an earlier test by 38 in VN."}, "notes": ["The spectrum is that of independent particles, without local fields or spin–orbit coupling. The free electrons' damping isn't calculated, but taken as 0.1 eV. The transitions between bands are smeared by 0.1 eV, and their lifetimes, which would smooth peaks and dips, are left out.", "A reflectance is a flat surface's at normal incidence, and the colour is that of its mirror reflection in daylight. They and ε are means over polarisations. The film is free-standing and has that mean ε, and the sunlight is AM1.5G. The sphere is far smaller than the wavelength, and a value for a range is a mean over photon energy.", "These are the figures of the magnetic order that is given, and can change much with that order. The plasma energy and colour can be far off if the moments are false.", "The lowest plasmon is taken as the first energy at which ε₁ rises through zero with an ε₂ under 2, or under 5 if that zero is sharp. The strongest peak of energy loss can lie far higher. Over 8 eV ε₁ often grazes zero, so the plasmon can be many eV wide, and another zero could have counted. Its energy hasn't been tested against measurement.", "The remaining notes are on the crystal's structure and ground state.", "r²SCAN puts the magnetic metals Cr, Fe and Co too low in energy beside many of their compounds, so one that has been made can seem unstable, most of all where that element is among its competing phases.", "r²SCAN can give a metal moments that are too large, or that the real one lacks, and can choose the wrong order."], "caution": "The crystal's structure or ground state is in some doubt; see the notes after the results.", "values": {"unscreened_plasma_energy_of_free_electrons_eV": 4.45, "least_unscreened_plasma_energy_over_polarisations_eV": 2.81, "polarisation_of_plasmon_and_onset": "across c", "lowest_plasmon_eV": 20.52, "interband_onset_eV": null, "reflectance_percent": {"450 nm": 42, "550 nm": 48, "633 nm": 52, "650 nm": 53}, "permittivity_at_633_nm": {"ε1": -0.82, "ε2": 18}, "interband_ε2": {"0.5 eV": 35, "0.75 eV": 21, "1 eV": 21, "1.25 eV": 30, "1.5 eV": 27, "2 eV": 18, "3 eV": 13, "5 eV": 8.2}, "plasmonic_quality_−ε1/ε2_at_633_nm": 0.04, "colour_CIELAB": {"L*": 75, "a*": 2, "b*": 6, "C*": 7}, "sunlight_absorbed_by_an_opaque_piece_percent": 45, "daylight_through_a_10_nm_film_percent": 30, "width_of_hyperbolic_range_eV": 0.0, "absorption_of_a_small_sphere_in_water_um2_per_um3": {"400 to 700 nm": 16, "700 to 1350 nm": 5.7}, "mean_interband_ε2_from_800_to_2500_nm": 25}, "structure": {"cell": {"a": 2.966, "c": 8.985}, "sites": [["Co", "1a", 0, 0, 0], ["Ir", "2g", 0, 0, 0.3279], ["Ga", "1d", 0.5, 0.5, 0.5], ["Ga", "2h", 0.5, 0.5, 0.1511]], "relaxed_in": "r²SCAN", "starting_structure": "a calculated one from the Alexandria database"}, "ground_state": {"method": "r²SCAN", "program": "dft", "energy_above_hull_meV_per_atom": 53, "magnetic_order": "antiferromagnetic", "kind_of_order_is_decided_in_this_method": false}, "notes_on_the_results": {"notes": ["The free electrons' plasma energy is 4.45 eV (5.1 across c and 2.8 along c). The plasmon is given for light polarised across c, where the crystal conducts best. That polarisation's ε₁ first rises through zero at 1.06 eV, but with an ε₂ of 17 that is too damped to count as a plasmon. The lowest zero that is sharp, or has little loss, is the plasmon at 20.52 eV.", "Up to 8 eV, the mean ε₂ of the transitions between bands has local peaks of 31 at 1.3 eV and 15 at 7.0 eV. For light polarised across c, the ε₂ of the transitions between bands is already over 1 at 0.3 eV, the lowest energy that is looked at, so no onset is given. A clear window, in which it stays under 1 just above the plasmon, is looked for only where the plasmon lies under 5 eV.", "At 633 nm, depending on the polarisation, it reflects 49% across c and 59% along c, a contrast of 10 points.", "The absorption of a small sphere of it in water has no strong, clear peak between 0.5 and 5 eV, but rises to 44 μm² per μm³ by 5 eV. The sphere's plasmon needs ε₁ near −3.5 and a small ε₂.", "From 1.96 eV to 2.49 eV, ε₁ is negative for one polarisation and positive for another, and that is the widest of several such stretches. But to count as hyperbolic it has to be larger in size than ε₂ in both, and no such range is 0.05 eV wide. Within that stretch it comes nearest at 2.32 eV, where ε is 2.4 + 14i across c and −2.5 + 14i along c.", "The remaining notes are on the crystal's structure and ground state.", "The magnetic order is undecided, since the lowest states are too close to rank with confidence."]}, "run_times": {"this_property": ["r²SCAN single point with independent-particle optics (12 atoms, 576 k-points, 288-point k-mesh for the optics, 171 bands, k·p interpolation between the k-points, spin-polarised): 76 s on 16 vCPUs (AMD EPYC)."]}}